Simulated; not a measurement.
{"formula": "NiC2N4H2", "space_group": "Pnnm", "property": "band gap and magnetic moments under pressure", "method": {"name": "r²SCAN, from cells of slightly less and more volume with the shape and atoms relaxed, at 0 K", "program": "dft", "known_error": "In our tests of r²SCAN on nine mostly stiff crystals without moments, the gap's dE/d ln V was on average 1.0 eV from the measured one and its dE/dP 7 meV per GPa, though a soft crystal's error per GPa can be many times that, and those tests say nothing of a magnet's slopes."}, "notes": ["The remaining notes are on the crystal's structure and ground state.", "r²SCAN can choose the wrong magnetic order, or give one to a crystal that really has none."], "caution": "Some of these results are doubtful; see the notes after them.", "structure": {"cell": {"a": 6.504, "b": 8.609, "c": 3.238}, "sites": [["Ni", "2a", 0, 0, 0], ["C", "4g", 0.174, 0.3418, 0], ["N", "4g", 0.0847, 0.224, 0], ["N", "4g", 0.2844, 0.4675, 0], ["H", "4g", 0.1971, 0.5656, 0]], "relaxed_in": "r²SCAN", "starting_structure": "a measured one from the Crystallography Open Database"}, "values": {"gap_slope_with_pressure_meV_per_GPa": -22.6, "gap_slope_with_log_volume_eV": 0.81, "least_direct_gap_slope_with_log_volume_eV": 1.02, "log_moment_slope_with_log_volume": 0.03, "hydrostatic_bulk_modulus_GPa": 35.9}, "ground_state": {"method": "r²SCAN", "program": "dft", "energy_above_hull_meV_per_atom": 148, "band_gap_eV": 2.13, "magnetic_order": "ferromagnetic"}, "notes_on_the_results": {"notes": ["With 2% less and more volume (steps of 0.02 in ln V), and the shape and atoms relaxed, in the same magnetic order, the pressure changes by +0.79 and −0.65 GPa, which is a bulk modulus of 35.9 GPa. Each 1% of volume changes a by 0.41%, b by 0.24% and c by 0.35%.", "The r²SCAN gap changes by −17 meV when squeezed and by +15 meV when stretched, so dE/d ln V is 0.81 eV and dE/dP is −22.6 meV per GPa.", "The least direct gap changes by −20 meV when squeezed and by +21 meV when stretched, so its dE/d ln V is 1.02 eV and its dE/dP is −28.3 meV per GPa.", "The integral of the spin density's size, which is 0.24 μB per atom, changes by −0.05% when squeezed and by +0.05% when stretched, so d ln m/d ln V is 0.03. The net moment doesn't change.", "A slope of under 1 eV in the volume is within the method's error, so even its sign is unsure.", "The remaining notes are on the crystal's structure and ground state.", "Without a U, the gap in r²SCAN of a compound with moments on an open d shell can be several times too narrow."]}, "run_times": {"this_property": ["r²SCAN relaxation in a fixed cell, 8 runs (18 atoms, 192 k-points, spin-polarised): from 15 s (1 step) to 41 s (7 steps) on 16 vCPUs (Intel Xeon), summing to 3.6 min.", "r²SCAN single point with band energies, 3 runs (18 atoms, 192 k-points, bands at 58 k-points, spin-polarised): 11 to 17 s each on 16 vCPUs, summing to 44 s.", "Together these used 70 vCPU-minutes."]}}